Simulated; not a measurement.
{"material": "amorphous Si₄₇Te₅₃", "nominal_atomic_percent": {"Si": 47.0, "Te": 53.0}, "how_its_cells_were_made": "A learned potential (a NEP) cooled 6 melts of about 100 atoms (starting temperature 1200 K) at 0.7 K/ps, under 0.3 GPa, and another, PET-MAD, annealed them. VASP, in r²SCAN+rVV10 without spin, then relaxed each glass's atoms and volume at 0 K. The melts were cooled under a load, which was chosen to bring six trial glasses near their measured densities. So fast a quench leaves more disorder than a real glass has, and the composition may really crystallise or unmix.", "cell": "Number 4 of 6. One cell's values scatter about the glass's.", "atoms_in_the_cell": {"Si": 47, "Te": 53}, "structure": {"method": "A learned potential's quench, last relaxed in r²SCAN+rVV10 by our DFT code.", "cubic_cell_side_angstrom": 14.852, "positions_angstrom": {"Si": [[9.74, 10.67, 0.17], [11.43, 1.06, 14.14], [10.34, 5.03, 6.9], [2.64, 8.22, 4.41], [2.92, 11.16, 10.83], [14.4, 4.72, 5.29], [10.33, 7.23, 9.79], [8.78, 12.62, 7.11], [1.11, 7.08, 3.11], [12.83, 0.34, 10.85], [5.51, 3.81, 1.41], [14.3, 13.35, 11.03], [8.41, 9.9, 13.18], [2.92, 10.88, 0.05], [11.1, 12.71, 4.25], [7.24, 13.04, 3.83], [4.46, 5.02, 6.74], [11.69, 14.59, 2.96], [1.07, 1.51, 9.27], [9.07, 11.58, 3.79], [2.03, 10.76, 8.59], [3.62, 13.09, 0.11], [9.91, 5.13, 10.7], [2.27, 5.05, 2.99], [8.29, 5.37, 12.39], [0.78, 4.6, 7.3], [14.52, 12.19, 1.96], [4.32, 13.4, 2.38], [1.31, 10.49, 1.73], [0.26, 13.12, 13.24], [10.78, 3.9, 3.63], [11.71, 14.04, 0.66], [9.21, 4.06, 8.77], [2.34, 8.09, 6.73], [0.83, 5.07, 10.97], [6.92, 4.62, 8.8], [0.58, 14.27, 2.7], [2.6, 6.01, 7.73], [1.3, 14.09, 9.74], [2.11, 14.55, 13.84], [9.78, 9.97, 11.25], [13.37, 12.52, 14.8], [4.19, 5.09, 4.38], [8.37, 3.86, 14.35], [10.81, 1.57, 10.92], [6.06, 10.54, 13.21], [10.43, 2.9, 0.39]], "Te": [[1.03, 1.07, 0.91], [11.85, 4.72, 1.5], [6.42, 14.82, 2.24], [5.89, 12.99, 13.74], [9.04, 9.52, 2.32], [1.81, 2.71, 11.32], [1.79, 2.25, 6.96], [6.27, 2.41, 14.29], [5.35, 2.93, 3.77], [2.05, 10.6, 4.13], [11.79, 3.86, 11.79], [11.27, 13.08, 6.75], [13.97, 5.09, 9.08], [13.78, 6.98, 4.43], [11.71, 8.34, 11.54], [0.28, 9.13, 7.78], [12.16, 3.39, 5.81], [13.07, 11.16, 3.77], [8.35, 10.41, 5.94], [7.42, 14.41, 5.93], [9.79, 1.65, 2.75], [5.06, 9.81, 10.96], [14.72, 5.84, 13.04], [3.48, 13.61, 10.95], [9.35, 13.1, 0.66], [3.3, 4.81, 0.68], [5.35, 11.44, 3.63], [10.71, 12.12, 10.3], [8.89, 5.08, 4.82], [7.62, 5.23, 1.55], [13.48, 1.38, 8.68], [4.78, 9.18, 0.1], [9.39, 0.55, 12.71], [8.35, 7.46, 13.92], [13.61, 11.11, 10.29], [5.01, 7.45, 3.81], [11.26, 7.28, 7.41], [5.31, 2.91, 7.86], [8.0, 12.77, 9.48], [0.59, 8.18, 0.94], [1.41, 12.95, 7.52], [8.29, 8.7, 9.63], [4.1, 9.74, 7.48], [0.6, 3.25, 3.51], [6.45, 6.54, 7.18], [2.66, 14.26, 4.11], [13.71, 1.43, 13.02], [6.13, 4.85, 11.21], [9.43, 1.57, 8.78], [2.73, 6.56, 10.18], [13.71, 0.35, 4.37], [12.18, 10.32, 14.37], [1.27, 10.62, 12.84]]}}, "density": {"method": "The volume that VASP's r²SCAN+rVV10 gave after the learned potential's quench.", "known_error": "It was about 4% under the measured density in 32 chalcogenide glasses and films.", "g_per_cm3": 4.1}, "thermal_conductivity": {"method": "Calculated by the harmonic theory of Allen and Feldman, in r²SCAN+rVV10 without spin, by our plane-wave PAW DFT code. That relaxed the cell's atoms again at its volume, to 0.003 eV/Å, and found its force constants by perturbation theory, at 300 eV and Γ. They were interpolated to 4×4×4 wavevectors, with the long-ranged forces of the Born charges. A mode's diffusivity sums its couplings to the others by the heat flux, and we gave that sum's delta function a Gaussian's standard deviation of 0.43 meV, which is four spacings of the lower half of the modes. The modes have Bose–Einstein statistics, and the structure is frozen at every temperature. Anharmonicity, the long free paths of sound waves, any electrons' heat and a film's interfaces are left out.", "known_error": "It usually reads low, and it failed its check on changes. For about 35 chalcogenide glasses and films at room temperature, it gave a median of about 0.75 of the measured value, and 0.6 to 1.15 for eight in ten. Most bulk selenides read about 0.7, as did Ge₂Sb₂Te₅, the best-measured film, while one laboratory's films and two Te-rich glasses mostly read high. It followed the changes among bulk Ge–Ga–Se glasses, but among like tellurides it did worse than assuming none. Other temperatures are unchecked, and many such glasses soften or crystallise below 600 K.", "at_300_k_w_per_m_k": 0.137, "along_x_y_and_z_at_300_k_w_per_m_k": [0.14, 0.117, 0.153], "by_temperature_w_per_m_k": {"100 K": 0.117, "150 K": 0.127, "200 K": 0.132, "250 K": 0.135, "300 K": 0.137, "400 K": 0.139, "500 K": 0.14, "600 K": 0.14}}, "dielectric_response": {"method": "Perturbation theory in r²SCAN+rVV10 by our DFT code, on one shifted k-point, with the ions' part from the harmonic modes at Γ. One soft mode can dominate that part in a cell.", "known_error": "These weren't checked against measurements, and defect levels in a quenched cell's gap can inflate them. In 99 chalcogenide cells the electronic constant was a median 6% above that of a method in VASP, and the static one 9%. In this cell, the program warned that the k-points may be too few for this response.", "electronic_dielectric_constant": 9.73, "static_dielectric_constant": 12.6, "mean_born_charges_e": {"Si": 1.19, "Te": -1.06}}, "run_times": ["r²SCAN+rVV10 relaxation, perturbation theory with a field and Allen–Feldman sums in our DFT code (100 atoms): 841 s on 16 vCPUs (AMD EPYC)."]}